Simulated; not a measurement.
{"formula": "Ti4TaIn", "space_group": "C2/m", "property": "magnetocrystalline anisotropy and orbital moments", "method": {"name": "r²SCAN with spin–orbit coupling, in the projected form, by second variation, summed by tetrahedra, without the spins' canting", "program": "dft", "known_error": "On 20 ferromagnetic metals in our tests, given their measured structures and orders, it had the measured easy direction for 16 and the anisotropy constant within a factor of two for 10, but another order can reverse its sign. r²SCAN has no unique form for spins that can tilt. On 60 random magnets with small cells, in the DFT code but with smearing, older PAW data and coarser k-meshes, the spin–orbit part in its multicollinear form, which we trust less, differed from the projected form's by a median of 21%, and had the other sign for 6."}, "notes": ["With so heavy an element, second variation can be a third off a self-consistent result.", "The anisotropy is for 0 K, and includes the dipolar energy. We haven't tested the orbital moments against measurements.", "The remaining notes are on the crystal's structure and ground state.", "r²SCAN can give a metal moments that are too large, or that the real one lacks, and can choose the wrong order."], "caution": "The crystal's structure or ground state is in some doubt; see the notes after the results.", "values": {"anisotropy_constant_MJ_per_m3": 0.6, "anisotropy_energy_meV_per_magnetic_atom": 0.1, "easy_axis": "[−0.01 1 −0.08]", "hard_axis": "[1 0.19 0.96]", "direction_is_clear_of_the_k_point_error": true, "orbital_moments_μB": {"spins along [−0.01 1 −0.08]": {"Ti1": -0.015, "Ti2": -0.02}, "spins along [−0.24 0.25 1]": {"Ti1": -0.017, "Ti2": -0.044}}}, "structure": {"cell": {"a": 9.935, "b": 3.591, "c": 6.387, "beta": 109.18}, "sites": [["Ti", "4i", 0.3299, 0, 0.1551], ["Ti", "4i", 0.3309, 0, 0.6746], ["Ta", "2a", 0, 0, 0], ["In", "2c", 0, 0, 0.5]], "relaxed_in": "r²SCAN", "starting_structure": "a calculated one from the Alexandria database"}, "ground_state": {"method": "r²SCAN", "program": "dft", "energy_above_hull_meV_per_atom": 50, "magnetic_order": "antiferromagnetic"}, "notes_on_the_results": {"notes": ["In the calculated order, spins are opposed in half of the Ti1–Ti1 pairs at 2.76 Å and in half of the Ti1–Ti2 pairs at 2.85 Å. An element's sites are numbered as they come in the structure. The real crystal's pattern can be another.", "Spin–orbit coupling is added to the collinear state by second variation. In r²SCAN the spin moments within atomic spheres are Ti1 ±0.46, Ti2 ±0.67 μB.", "The easiest direction is [−0.01 1 −0.08]. Spins along [−0.24 0.25 1] cost 0.101 meV per magnetic atom more, and along [1 0.19 0.96], the hardest, 0.158. The barrier between the first two is K = 0.60 MJ/m³, to within about 0.08 from the k-points and how they are summed. The order has less symmetry than the crystal, and this is for the domain whose spins are reversed by the shortest step along [110] and kept by that along [1 −1 0].", "In meV per magnetic atom, the energy along [−0.24 0.25 1] less that along [−0.01 1 −0.08] is made of +0.072 from spin–orbit coupling in second variation with smearing, +0.027 from removing the smearing and +0.002 from the dipolar fields between the atoms (without a sample's shape). Half the change in each element's spin–orbit energy is Ti −0.010, Ta +0.057, In +0.005. That splits what two elements cause together equally between them, and would add up to the first part if second order were exact.", "Orbital moments are means over a site's atoms, projected on orthogonalised (Löwdin) atomic orbitals, in second variation, and positive where parallel to the atom's spin.", "The dipolar part is summed over the spin density of the run without spin–orbit coupling. It leaves out each atom's field on itself, taking an atom to be all the points that lie nearest to it.", "In its projected form, r²SCAN sees the spin density only along the direction that is being tested, so a tilt of the spins away from that direction has no exchange field. Symmetry lets the spins cant when they lie along some of these directions. The projected form leaves out the energy of that canting, which can exceed the whole anisotropy, and reverse its sign.", "The finest k-mesh has 5,670 points. The directions' energies are summed on it by tetrahedra, which have no smearing but converge more slowly with the k-mesh. The density, the spin and orbital moments and the elements' shares have a Gaussian smearing of 0.1 eV. The PAW data and the cutoff, of 396 eV, are the defaults of the DFT code.", "The remaining notes are on the crystal's structure and ground state.", "In its magnetic order, a distortion strains the crystal by up to 0.3%, which is averaged out in the structure that is given."]}, "run_times": {"this_property": ["r²SCAN single point (12 atoms, 210 k-points, spin-polarised): 34 s on 8 vCPUs (Intel Xeon).", "NumPy and SciPy, dipolar sum over the spin density: 4 s on 8 vCPUs (Intel Xeon).", "r²SCAN single point with force-theorem magnetic anisotropy, continued from the converged state, 2 runs (12 atoms, 210 k-points, spin-polarised): 7.1 min (1,680-point k-mesh for the non-self-consistent bands) and 22 min (5,670-point k-mesh for the non-self-consistent bands) on 8 vCPUs (Intel Xeon).", "Together these used 4.0 vCPU-hours."]}}